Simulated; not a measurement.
{"formula": "BaCu2Ge", "space_group": "Pmmn", "property": "Bader charges", "method": {"name": "r²SCAN, with Bader's analysis of the density", "program": "our DFT code", "known_error": "In our tests on over 100 crystals, our DFT code's and VASP's mean charges of an element differed by 0.01 e in the median, and by about 0.3 e at most, in perchlorates, where our DFT code's match a calculation with all the electrons."}, "notes": ["A Bader charge is not an oxidation state: in a salt it's usually smaller, and in an alloy it also counts how the atoms share the space.", "Our own script averages the atoms' charges, and gives any maximum of the density on a bond between two like atoms of a non-metal or metalloid to those atoms.", "Electrons between the atoms, as in an electride, count as an atom's unless the density has a maximum there."], "values": {"mean_charges_e": {"Ba": 1.18, "Cu": -0.23, "Ge": -0.72}, "mean_basin_volumes_Å3": {"Ba": 28.8, "Cu": 16.7, "Ge": 24.9}}, "structure": {"origin_choice": 2, "cell": {"a": 4.26, "b": 6.664, "c": 6.137}, "sites": [["Ba", "2a", 0.25, 0.25, 0.1061], ["Cu", "4e", 0.25, 0.0599, 0.5732], ["Ge", "2b", 0.25, 0.75, 0.3329]], "relaxed_in": "r²SCAN", "starting_structure": "a calculated one from the Alexandria database"}, "ground_state": {"method": "r²SCAN", "program": "our DFT code", "energy_above_hull_meV_per_atom": 60, "magnetic_order": "none"}, "run_times": {"this_property": ["Our DFT code, r²SCAN single point with Bader charges (8 atoms, 480 k-points): 41 s on 4 vCPUs (AMD EPYC)."]}}